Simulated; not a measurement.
{"material": "HfO2 with Sr on 3.12% of the cation sites and Ta on 6.25% of the cation sites, stress-free", "series": ["Fluorite oxides with 1 Sr on cation sites and 2 Ta on cation sites, in a cell of 32 formula units, stress-free: the host changes", "HfO2 with 1 X on cation sites and 2 Ta on cation sites, in a cell of 32 formula units, stress-free: the element X changes", "HfO2 with n Sr on cation sites and 2n Ta on cation sites, in a cell of 32 formula units, stress-free: the number n changes"], "method": "Plane-wave PAW DFT in our DFT code, with static nuclei, in a neutral periodic cell of 32 formula units, Hf29Ta2SrO64. Structures were searched with the learned potential PET-MAD, which also proposed the steps, and relaxed on r²SCAN+rVV10's forces at the k-point (¼, ¼, ¼). Values in r²SCAN, PBEsol and LDA are each relaxed again in that functional, on its own lattice, and HSE06's are single points on the r²SCAN+rVV10 structures. Energies, gaps and charges are taken on four k-points that include Γ, after a search for lower electronic states, which also tries spin in the main method, and in the others if the gap is narrow. A gap is between the last filled and the first empty level there, a defect's included. The smooth cutoff is centred at 570 eV, or 510 eV in HSE06. The cell's edges are free and its angles held, but for the monoclinic phase's own. The polar phase's long axis is a, its polar and spacer layers alternate along b, and its polar axis is c. Space groups are those of the pure oxides. Each phase was tested for a plateau by relaxing its atoms further, towards 0.001 eV/Å, and then its cell if they moved, and any fall of over 0.5 meV per formula unit was kept. The cations are in one fixed quasi-random arrangement. Coordinations are Hoppe's effective ones, with their weighted bond lengths. The search for the tetragonal phase leans against forms in which Hf and Zr lose their eighth bond, and of two searches for a sevenfold phase, one that keeps it whole is preferred to one that half collapses. Two cells' levels are lined up by the mean electrostatic potential at their O atoms. There is no vibrational, surface or interface energy.", "known_errors": ["The checks against measurements give mean differences, for r²SCAN+rVV10 unless another method is named. Our marks were set beforehand. A value's is in brackets, and changes between compositions or stresses have to be within 50% of their size, with 80% going the right way.", "The polar phase's lattice constants, against measured ones of HfO2 with Ce, Y or Zr and of ZrO2: 0.6% off on 16 values (mark 1%). This met our marks.", "The HSE06 gap, against a film of Hf0.5Zr0.5O2: 6% too high on 1 value (mark 10%). This met our marks.", "The tetragonal phase's energy over the monoclinic's at 0 K, against the heats of that change in hot HfO2 and ZrO2: 28% too high on 2 values (mark 30%); the change is 98% off. This missed our marks.", "Whether the dopants with which one lab found a high remanent polarisation (Y, La, Sr, Ba, Nd, Sm and Er) favour polar over monoclinic HfO2, at 6.25%, more than those with a low one (Al, Ga, In, Mg, Co and Ni): 42 of 42 pairs go the right way. This met our marks. The order within either group wasn't tested.", "Which way HfO2's phases move with more Y, Sr, Ba, Mg or Ce, against experiment: 5 of 6 go the right way. This met our marks. The wrong one is Mg's.", "Other dopants weren't checked, nor the effects of vacancies or strain.", "VASP's r²SCAN+rVV10 differs by 6% on 23 energies (of 36 meV per formula unit on average).", "In undoped crystals, on 33 energies (of 47 meV per formula unit on average), the differences from the RPA are 6% for r²SCAN+rVV10, 33% for r²SCAN, 13% for PBEsol, 35% for LDA and 50% for HSE06.", "A doped cell's stress-free phases are searched twice, the second time harder. So a lower form may remain.", "Another quasi-random arrangement of the dopants changed 84 energies between phases by 24% on average, and 28 meV per formula unit at most."], "doubts": ["Some of these results are doubtful; see the notes after them."], "energy_over_the_polar_phase_meV_per_formula_unit": {"monoclinic (P2₁/c)": {"r²SCAN+rVV10": -38.1, "r²SCAN": -54.6, "PBEsol": -54.5, "LDA": -43.4, "HSE06": -62.5, "methods_agree_on_the_sign": "yes"}, "antipolar orthorhombic (Pbca)": {"r²SCAN+rVV10": -20.0, "r²SCAN": -15.9, "PBEsol": -16.8, "LDA": -18.9, "HSE06": -13.4, "methods_agree_on_the_sign": "yes"}, "tetragonal (P4₂/nmc)": {"r²SCAN+rVV10": 48.2, "r²SCAN": 48.7, "PBEsol": 44.6, "LDA": 40.9, "HSE06": 44.0, "methods_agree_on_the_sign": "yes"}, "non-polar orthorhombic (Pbcn)": {"r²SCAN+rVV10": 58.3, "r²SCAN": 13.8, "PBEsol": 55.3, "HSE06": -9.1, "methods_agree_on_the_sign": "no among these, but there is no value in LDA"}}, "lowest_of_these": {"r²SCAN+rVV10": "monoclinic", "r²SCAN": "monoclinic", "PBEsol": "monoclinic", "LDA": "monoclinic", "HSE06": "monoclinic"}, "r²SCAN+rVV10_over_the_polar_phase_in_two_other_quasi_random_arrangements_searched_once_meV_per_formula_unit": [{"monoclinic": -38.4, "antipolar": -20.3, "tetragonal": 48.0, "Pbcn": 41.2}, {"monoclinic": -39.9, "antipolar": -17.4, "tetragonal": 48.0, "Pbcn": 42.7}], "changes": {"from": "HfO2, stress-free", "the monoclinic (P2₁/c) phase's energy over the polar phase's, in meV per formula unit": {"r²SCAN+rVV10": 6.1, "r²SCAN": 7.1, "PBEsol": 6.3, "LDA": 6.2, "HSE06": 6.8, "methods_agree_on_the_sign": "yes"}, "the antipolar orthorhombic (Pbca) phase's energy over the polar phase's, in meV per formula unit": {"r²SCAN+rVV10": -0.2, "r²SCAN": 0.1, "PBEsol": -0.1, "LDA": -0.3, "HSE06": 0.0, "methods_agree_on_the_sign": "too close to tell"}, "the tetragonal (P4₂/nmc) phase's energy over the polar phase's, in meV per formula unit": {"r²SCAN+rVV10": -33.1, "r²SCAN": -34.0, "PBEsol": -30.7, "LDA": -27.4, "HSE06": -33.2, "methods_agree_on_the_sign": "yes"}, "the non-polar orthorhombic (Pbcn) phase's energy over the polar phase's, in meV per formula unit": {"r²SCAN+rVV10": -7.6, "r²SCAN": -6.6, "PBEsol": -7.3, "HSE06": -5.0, "methods_agree_on_the_sign": "yes among these, but there is no value in LDA"}, "the polar phase's gap, in eV": {"r²SCAN+rVV10": -0.84, "r²SCAN": -0.82, "PBEsol": -0.73, "LDA": -0.73, "HSE06": -0.85, "methods_agree_on_the_sign": "yes"}, "the polar phase's last filled and first empty levels, in eV": {"HSE06": [0.1, -0.76]}}, "phases": {"polar orthorhombic (Pca2₁)": {"search": "PET-MAD relaxed 51 starts, of which 51 kept this phase, and r²SCAN+rVV10 refined 2.", "r²SCAN+rVV10": {"a_b_c_A": [5.24, 5.026, 5.055], "volume_per_cation_site_A3": 33.28, "by_element": {"Ta": {"coordination": 6.7, "bond_A": 2.049, "bader_charge_e": 3.04}, "Hf": {"coordination": 6.7, "bond_A": 2.131, "bader_charge_e": 2.73}, "Sr": {"coordination": 6.9, "bond_A": 2.376, "bader_charge_e": 1.59}, "O": {"coordination": 3.4, "bond_A": 2.125, "bader_charge_e": -1.36}}, "mean_anion_shifts_from_fluorite_A": {"tetragonal_along_a": 0.353, "polar_along_c": 0.288, "antipolar_along_c": 0.287}, "rms_shift_from_the_pure_phase_A": 0.09}, "r²SCAN": {"a_b_c_A": [5.258, 5.039, 5.071]}, "PBEsol": {"a_b_c_A": [5.237, 5.026, 5.053]}, "LDA": {"a_b_c_A": [5.19, 4.986, 5.008]}, "gap_eV": {"r²SCAN+rVV10": 4.14, "r²SCAN": 4.16, "PBEsol": 3.65, "LDA": 3.64, "HSE06": 5.29}}, "monoclinic (P2₁/c)": {"search": "PET-MAD relaxed 51 starts, of which 51 kept this phase, and r²SCAN+rVV10 refined 2.", "r²SCAN+rVV10": {"a_b_c_A": [5.259, 5.097, 5.194], "angles_deg": [90.0, 90.0, 99.1], "volume_per_cation_site_A3": 34.37, "by_element": {"Ta": {"coordination": 6.7, "bond_A": 2.046, "bader_charge_e": 3.04}, "Hf": {"coordination": 6.7, "bond_A": 2.126, "bader_charge_e": 2.72}, "Sr": {"coordination": 6.8, "bond_A": 2.364, "bader_charge_e": 1.58}, "O": {"coordination": 3.4, "bond_A": 2.123, "bader_charge_e": -1.35}}}, "r²SCAN": {"a_b_c_A": [5.298, 5.122, 5.192], "angles_deg": [90.0, 90.0, 99.4]}, "PBEsol": {"a_b_c_A": [5.273, 5.105, 5.186], "angles_deg": [90.0, 90.0, 99.5]}, "LDA": {"a_b_c_A": [5.215, 5.056, 5.151], "angles_deg": [90.0, 90.0, 99.4]}, "gap_eV": {"r²SCAN+rVV10": 4.15, "r²SCAN": 4.12, "PBEsol": 3.62, "LDA": 3.62, "HSE06": 5.28}, "last_filled_and_first_empty_levels'_shifts_from_the_polar_phase_eV": {"HSE06": [-0.02, -0.02]}}, "antipolar orthorhombic (Pbca)": {"search": "PET-MAD relaxed 51 starts, of which 51 kept this phase, and r²SCAN+rVV10 refined 2.", "r²SCAN+rVV10": {"a_b_c_A": [5.226, 5.0, 5.059], "volume_per_cation_site_A3": 33.04, "by_element": {"Ta": {"coordination": 6.7, "bond_A": 2.049, "bader_charge_e": 3.04}, "Hf": {"coordination": 6.8, "bond_A": 2.134, "bader_charge_e": 2.73}, "Sr": {"coordination": 6.9, "bond_A": 2.379, "bader_charge_e": 1.59}, "O": {"coordination": 3.4, "bond_A": 2.127, "bader_charge_e": -1.36}}}, "r²SCAN": {"a_b_c_A": [5.236, 5.015, 5.074]}, "PBEsol": {"a_b_c_A": [5.224, 5.0, 5.057]}, "LDA": {"a_b_c_A": [5.183, 4.957, 5.011]}, "gap_eV": {"r²SCAN+rVV10": 4.1, "r²SCAN": 4.1, "PBEsol": 3.62, "LDA": 3.6, "HSE06": 5.26}, "last_filled_and_first_empty_levels'_shifts_from_the_polar_phase_eV": {"HSE06": [0.02, -0.01]}}, "tetragonal (P4₂/nmc)": {"search": "PET-MAD relaxed 67 starts, of which 67 kept this phase, and r²SCAN+rVV10 refined 5.", "r²SCAN+rVV10": {"a_b_c_A": [5.142, 5.088, 5.086], "volume_per_cation_site_A3": 33.26, "by_element": {"Ta": {"coordination": 5.7, "bond_A": 1.98, "bader_charge_e": 3.03}, "Hf": {"coordination": 6.8, "bond_A": 2.139, "bader_charge_e": 2.74}, "Sr": {"coordination": 7.9, "bond_A": 2.43, "bader_charge_e": 1.59}, "O": {"coordination": 3.3, "bond_A": 2.131, "bader_charge_e": -1.36}}, "rms_shift_from_the_pure_phase_A": 0.33, "share_of_Hf_and_Zr_with_eight_bonds_of_those_that_vacancies_allow": 0.34}, "r²SCAN": {"a_b_c_A": [5.16, 5.099, 5.097]}, "PBEsol": {"a_b_c_A": [5.137, 5.086, 5.083]}, "LDA": {"a_b_c_A": [5.088, 5.044, 5.041]}, "gap_eV": {"r²SCAN+rVV10": 4.28, "r²SCAN": 4.3, "PBEsol": 3.77, "LDA": 3.75, "HSE06": 5.43}, "last_filled_and_first_empty_levels'_shifts_from_the_polar_phase_eV": {"HSE06": [-0.08, 0.07]}}, "non-polar orthorhombic (Pbcn)": {"search": "PET-MAD relaxed 51 starts, of which 51 kept this phase, and r²SCAN+rVV10 refined 4.", "r²SCAN+rVV10": {"a_b_c_A": [5.711, 4.915, 5.205], "volume_per_cation_site_A3": 36.53, "by_element": {"Ta": {"coordination": 5.7, "bond_A": 1.992, "bader_charge_e": 3.05}, "Hf": {"coordination": 5.8, "bond_A": 2.08, "bader_charge_e": 2.74}, "Sr": {"coordination": 6.0, "bond_A": 2.377, "bader_charge_e": 1.6}, "O": {"coordination": 2.8, "bond_A": 2.075, "bader_charge_e": -1.36}}}, "r²SCAN": {"a_b_c_A": [5.755, 4.912, 5.231]}, "PBEsol": {"a_b_c_A": [5.717, 4.916, 5.203]}, "gap_eV": {"r²SCAN+rVV10": 4.67, "r²SCAN": 4.64, "PBEsol": 4.17, "HSE06": 5.81}, "last_filled_and_first_empty_levels'_shifts_from_the_polar_phase_eV": {"HSE06": [-0.28, 0.25]}}}, "r²SCAN+rVV10_structure_of_the_polar_phase": {"cell_A": [[10.481, 0.0, 0.0], [0.0, 10.053, 0.0], [0.0, 0.0, 10.109]], "fractional_positions": {"Ta": "0.0174 0.0083 0.0011; 0.5165 0.5130 0.4980", "Hf": "0.0158 0.0106 0.4998; 0.9823 0.2410 0.2489; 0.9802 0.2437 0.7514; 0.0159 0.5090 0.9999; 0.0160 0.5111 0.5022; 0.9849 0.7389 0.2487; 0.9860 0.7404 0.7492; 0.2357 0.0105 0.2506; 0.2330 0.0077 0.7503; 0.2683 0.2405 0.9992; 0.2651 0.2418 0.5050; 0.2317 0.5069 0.7496; 0.2643 0.7389 0.0034; 0.2648 0.7432 0.4989; 0.5168 0.0062 0.9963; 0.5158 0.0115 0.5001; 0.4854 0.2361 0.2441; 0.4837 0.2427 0.7500; 0.5156 0.5098 0.9999; 0.4848 0.7445 0.2514; 0.4813 0.7413 0.7509; 0.7340 0.0067 0.2503; 0.7331 0.0082 0.7490; 0.7648 0.2417 0.9986; 0.7657 0.2418 0.4989; 0.7346 0.5066 0.2496; 0.7332 0.5105 0.7498; 0.7645 0.7406 0.0030; 0.7684 0.7435 0.4996", "Sr": "0.2404 0.5030 0.2523", "O": "0.1322 0.1390 0.1204; 0.1169 0.1487 0.3748; 0.1322 0.1467 0.6283; 0.1086 0.1376 0.8776; 0.0518 0.4010 0.1679; 0.1784 0.4095 0.4639; 0.0576 0.4163 0.6928; 0.1835 0.4087 0.9314; 0.1183 0.6583 0.1165; 0.1113 0.6553 0.3844; 0.1333 0.6472 0.6280; 0.1177 0.6458 0.8732; 0.0613 0.9166 0.1766; 0.1834 0.9152 0.4326; 0.0652 0.9116 0.6817; 0.1802 0.9143 0.9368; 0.3852 0.0881 0.1233; 0.3688 0.1122 0.3746; 0.3826 0.1040 0.6256; 0.3661 0.1056 0.8730; 0.3230 0.3129 0.1725; 0.4342 0.3526 0.4339; 0.3144 0.3348 0.6885; 0.4365 0.3392 0.9295; 0.3951 0.6208 0.1168; 0.3851 0.6130 0.3895; 0.3859 0.6004 0.6258; 0.3643 0.6040 0.8739; 0.3105 0.8359 0.1884; 0.4304 0.8485 0.4293; 0.3139 0.8380 0.6812; 0.4293 0.8419 0.9267; 0.6329 0.1421 0.1238; 0.6181 0.1464 0.3759; 0.6324 0.1462 0.6252; 0.6179 0.1445 0.8741; 0.5634 0.4117 0.1816; 0.6779 0.4151 0.4368; 0.5618 0.4146 0.6742; 0.6833 0.4107 0.9277; 0.6374 0.6434 0.1267; 0.6176 0.6422 0.3772; 0.6306 0.6441 0.6220; 0.6151 0.6455 0.8747; 0.5690 0.9080 0.1767; 0.6811 0.9092 0.4282; 0.5660 0.9101 0.6803; 0.6848 0.9081 0.9285; 0.8867 0.1012 0.1202; 0.8656 0.1045 0.3744; 0.8812 0.1072 0.6246; 0.8686 0.1000 0.8775; 0.8070 0.3314 0.1835; 0.9288 0.3430 0.4280; 0.8119 0.3398 0.6806; 0.9280 0.3396 0.9285; 0.8792 0.6007 0.1256; 0.8654 0.6073 0.3746; 0.8816 0.6068 0.6261; 0.8656 0.6117 0.8751; 0.8165 0.8387 0.1814; 0.9313 0.8442 0.4314; 0.8166 0.8397 0.6819; 0.9381 0.8479 0.9365"}}, "notes_on_the_results": {"doubts": ["The cell that is listed as tetragonal is so only on average. It has distorted with the cell's own period, and only 34% of the Hf and Zr that could have eight bonds keep them. An undistorted tetragonal phase would lie higher.", "In LDA, the Pbcn phase relaxed to a structure nearer to the polar phase. It ended 0.09 Å rms from the pure polar phase, with 0 atoms over 0.7 Å from its sites, and 3% of the way to another variant of it."]}, "run_times": ["one phase's search with PET-MAD, and its r²SCAN+rVV10 relaxations in our DFT code, 20 runs (96 atoms): 149 to 1,147 s each on 8 vCPUs (AMD EPYC, AMD EPYC 9755, Intel Xeon).", "tighter r²SCAN+rVV10 relaxations of the phases in our DFT code, 15 runs (96 atoms): 73 to 118 s each on 8 vCPUs (AMD EPYC 9755).", "r²SCAN+rVV10 single points in our DFT code, with a search for lower electronic states and Bader charges (96 atoms): 2,155 s on 8 vCPUs (AMD EPYC 9755).", "the phases, bands and saddle relaxed again in r²SCAN, in our DFT code, with steps from PET-MAD (96 atoms): 2,438 s on 8 vCPUs (AMD EPYC 9755).", "tighter r²SCAN relaxations of the phases in our DFT code (96 atoms): 383 s on 8 vCPUs (AMD EPYC 9755).", "r²SCAN single points in our DFT code, with a search for lower electronic states (96 atoms): 1,376 s on 8 vCPUs (AMD EPYC 9755).", "the phases, bands and saddle relaxed again in PBEsol, in our DFT code, with steps from PET-MAD (96 atoms): 1,774 s on 8 vCPUs (AMD EPYC 9755).", "tighter PBEsol relaxations of the phases in our DFT code (96 atoms): 288 s on 8 vCPUs (AMD EPYC 9755).", "PBEsol single points in our DFT code, with a search for lower electronic states (96 atoms): 270 s on 8 vCPUs (AMD EPYC 9755).", "the phases, bands and saddle relaxed again in LDA, in our DFT code, with steps from PET-MAD (96 atoms): 2,410 s on 8 vCPUs (AMD EPYC 9755).", "tighter LDA relaxations of the phases in our DFT code (96 atoms): 175 s on 8 vCPUs (AMD EPYC 9755).", "LDA single points in our DFT code, with a search for lower electronic states (96 atoms): 209 s on 8 vCPUs (AMD EPYC 9755).", "HSE06 single points in our DFT code, with a search for lower electronic states, 2 runs (96 atoms): 84 to 96 s each on one H100.", "r²SCAN+rVV10 single points in our DFT code, with a search for lower electronic states, 3 runs (96 atoms): 223 to 400 s each on 8 vCPUs (AMD EPYC 9755)."]}